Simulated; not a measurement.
{"formula": "CaMoO4", "space_group": "I4_1/a", "property": "core-level binding energy in X-ray photoemission", "of": {"line": "Ca 2p3/2"}, "method": {"name": "HSE06 without the valence electrons' spin–orbit coupling, with a core electron taken out of one atom in a supercell of 96 atoms, and the valence electrons relaxed (ΔSCF)", "program": "dft", "known_error": "In our tests without moments, this calculation in HSE06 missed 25 measured lines of B to Ti by 0.45 eV on average, mostly on the low side."}, "notes": ["The hole leaves the supercell charged. The DFT code adds 0.51 eV for its periodic images, with the electrons' permittivity of 3.7 to 3.8 that it gives in r²SCAN.", "Counted from the valence band's top, an energy tells as much of that top as of the atom's charge, and a spectrum that is counted from the Fermi level would lie higher.", "The energies are the calculation's own, with no measured line to set their scale. In the supercell, the DFT code's search for a lower state of the electrons was off. Satellites, vibrations and surfaces are left out.", "The remaining notes are on the crystal's structure and ground state.", "In a wide-gap oxide of Ti, V, Nb, Ta, Mo or W, the gap in r²SCAN is typically 0 to 15% below the measured edge of absorption, by our tests."], "caution": "The crystal's structure or ground state is in some doubt; see the notes after the results.", "structure": {"origin_choice": 2, "cell": {"a": 5.226, "c": 11.383}, "sites": [["Ca", "4a", 0, 0.25, 0.125], ["Mo", "4b", 0, 0.25, 0.625], ["O", "16f", 0.1506, 0.0075, 0.7097]], "relaxed_in": "r²SCAN", "starting_structure": "a measured one from the Crystallography Open Database"}, "values": {"binding_energy_from_the_valence_band_top_eV": 342.81, "counted_from": "the valence band's top"}, "ground_state": {"method": "r²SCAN", "program": "dft", "energy_above_hull_meV_per_atom": 0, "magnetic_order": "none"}, "notes_on_the_results": {"notes": ["The same calculation in plain r²SCAN gives 346.04 eV. Part of that difference is the core's own, and alike in all of the element's crystals.", "The remaining notes are on the crystal's structure and ground state.", "Learned potentials relaxed some other structures of this formula and put them higher, and DFT didn't calculate them, so one may still be lower."]}, "run_times": {"this_property": ["HSE06 single point (12 atoms, 72 k-points): 26 s on 16 vCPUs (AMD EPYC).", "r²SCAN DFPT permittivity and Born charges with their ground state (12 atoms, 75 k-points): 45 s on 16 vCPUs (Intel Xeon).", "pydefect, image-charge correction: 2 s on 4 vCPUs (AMD EPYC).", "HSE06 ΔSCF core-level binding energy from a ground state and a spin-polarised core-hole run (96 atoms, 9 k-points): 26 min on 32 vCPUs (AMD EPYC).", "r²SCAN single point (12 atoms, 72 k-points): 2 s on 4 vCPUs (AMD EPYC).", "r²SCAN ΔSCF core-level binding energy from a ground state and a spin-polarised core-hole run (96 atoms, 9 k-points): 62 s on 16 vCPUs (AMD EPYC).", "Together these used 14 vCPU-hours."]}}